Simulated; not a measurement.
{"formula": "GdRh3B2", "space_group": "P6/mmm", "property": "Mössbauer parameters", "of": {"nucleus": "155Gd"}, "method": {"name": "r²SCAN", "program": "dft", "known_error": "In our tests its isomer shifts missed 17 measured ones by 0.02 mm/s on average, of a range of 0.7."}, "notes": ["The parameters are for atoms at rest. Velocities are for the γ ray of 86.5 keV. The coupling is eQVzz, for the ground level's tabulated quadrupole moment Q of +1270 mb (Stone, IAEA, INDC(NDS)-0833, 2021).", "The isomer shift is against a source in SmPd₃, from the density at the nucleus by a straight line that is fitted to the measured shifts of 17 sites. Thirteen of those sites are in closely related silicides, and none is in an oxide. In our tests on three metals, Vzz was 0.4 to 1.6 times the measured one.", "Spin–orbit coupling is left out, which can move the gradients at and beside Gd. In our tests it moved some heavy elements' by next to nothing, and Bi's in Bi₂Se₃ by over half.", "The gradients are those of the magnetic state, whose order, uneven filling of the orbitals or slight distortion can give a site a gradient or an asymmetry that the structure's symmetry forbids.", "The remaining notes are on the crystal's structure and ground state.", "r²SCAN can choose the wrong magnetic order in a metal."], "values": {"sites": {"Gd": {"isomer_shift_mm_per_s": 0.33, "quadrupole_coupling_mm_per_s": 10.58, "Vzz_1e21_V_per_m2": 24.0, "asymmetry": 0, "Vzz_axis": "along c (towards a neighbouring Gd)"}}}, "structure": {"cell": {"a": 5.461, "c": 3.055}, "sites": [["Gd", "1a", 0, 0, 0], ["Rh", "3g", 0.5, 0, 0.5], ["B", "2c", "1/3", "2/3", 0]], "relaxed_in": "r²SCAN", "starting_structure": "a measured one from the Crystallography Open Database"}, "ground_state": {"method": "r²SCAN", "program": "dft", "energy_above_hull_meV_per_atom": 2, "magnetic_order": "ferromagnetic"}, "notes_on_the_results": {"notes": ["No hyperfine field is given, since in our tests at Eu and Gd its contact part was 3 to 8 times the whole measured field."]}, "run_times": {"this_property": ["r²SCAN single point with electric field gradients, 2 runs (6 atoms, spin-polarised): 28 s (3,024 k-points) and 61 s (6,075 k-points) on 16 vCPUs (AMD EPYC)."]}}